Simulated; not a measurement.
{"material": "NbH₂ on 6H-SiC(0001)", "family": "contacts to silicon carbide", "design": {"semiconductor": "6H-SiC", "face": "(0001)", "contact": "NbH2"}, "name": "NbH₂ on 6H-SiC(0001)", "semiconductor": "6H-SiC", "semiconductor_face": "(0001)", "contact": "NbH2", "contact_structure": "relaxed from COD 9009022", "contact_space_group": "Fm-3m", "spin": "none, so any magnetic order is left out", "terminating_element": null, "segregated_element": null, "method": "Periodic cells of alternating semiconductor and contact, each with two interfaces and its own orientation of the contact, which takes the strain. The learned potential PET-MAD chose each cell's endings and arrangement. Our DFT code then relaxed all but the semiconductor's middle in r²SCAN (PAW, 480 eV). A barrier joins r²SCAN's Fermi level to the bulk's HSE06 band edges through the electrostatic potential in that middle, with spin–orbit coupling in the valence edge. It is the named face's, and the interface energy is the mean of that face's and the opposite one's. The interface energy is against the bulk semiconductor and the strained contact, whose strain energy is the learned potential's, at the chemical potentials given, which are in the middle of any range that is left free, and against the pure element for any added atoms. That with no reservoir has each cell at the potentials that favour it least, of those that the two crystals allow. A relaxation has settled once its forces are under 0.12 eV/Å and the next step promises under 0.03 eV, or once they are under 0.35 eV/Å and two steps have gained under 0.03 eV.", "check_against_measurements": {"summary": "This method failed its comparison with measurements on such contacts. Against 8 published barriers of cleanly laid or reacted contacts on bare 6H-SiC, it was 0.39 eV off (root mean square), and 0.18 eV too high on average. Seven more, on oxygen-covered 3C-SiC, were 0.71 eV too low. Over all 15, the difference between two contacts was 0.51 eV off, which is worse than the 0.41 eV of predicting none, and had the right sign in only 12 of 23 pairs that differ by 0.2 eV or more. Most compounds, and interface energies, are unchecked. The calculated gaps are 0.11 to 0.14 eV under the measured ones in Hara's thesis (Kyoto University). So these values are this method's, and aren't known to be a real contact's.", "properties": {}}, "notes": ["on this polar face the barrier is rough, as the potential's slope in the semiconductor's middle is followed in a straight line to the face", "every interface is clean and at 0 K; the search lets the outer 3 to 4 Å of each crystal mix, which for a reactive metal can take up most or all of the contact, as that may be only 11 Å thick", "the search is short and can miss the lowest arrangement, and the barriers have no image lowering or band bending", "the k-mesh is shifted to leave out the zone's centre, so states at a band's very edge aren't sampled; a negative barrier means that the Fermi level lies in the band, and its size is rough", "VASP supplied the band edges' small steps from the k-mesh to the true extrema, and the spin–orbit shift", "the search could add or remove outer atoms, so the element that meets the contact needn't be the one that usually ends this face"], "caution": "Some of these results are doubtful; see the notes after them.", "electron_barrier_eV": 0.47, "hole_barrier_eV": 2.44, "hse06_band_gap_eV": 2.91, "interface_energy_J_per_m2": 1.34, "interface_energy_with_no_reservoir_J_per_m2": 1.71, "values_are": "means over the cells", "cells_without_a_result": 0, "barrier_standard_error_eV": 0.64, "barrier_standard_error_is": "from these cells' scatter", "chemical_potentials_against_the_elements_eV": {"Si": -0.36, "C": -0.36, "Nb": -0.41, "H": -0.2}, "cells": [{"contact_face": "(111)", "contact_strains_percent": [-4.3, -4.3], "area_angstrom2": 24.6, "formula": "C27H30Nb15Si30", "electron_barrier_eV": -0.17, "hole_barrier_eV": 3.08, "interface_energy_J_per_m2": 1.3, "rough_electron_barrier_at_the_opposite_face_eV": 0.53, "k_mesh": [6, 6, 1], "largest_force_eV_per_angstrom": 0.112, "relaxation_settled": true, "thickest_mixed_layer_angstrom": 0.0, "contact_atoms": 45, "contact_atoms_over_3.6_angstrom_from_the_semiconductors": 33, "structure_from_the_learned_potential": {"lattice_angstrom": [[0.0, 5.329, 0.0], [-4.615, -2.664, 0.0], [1.514, 3.053, 39.075]], "species": ["Nb", "Nb", "Nb", "H", "H", "H", "H", "H", "H", "Nb", "Nb", "Nb", "Si", "Si", "Si", "C", "C", "C", "Si", "Si", "Si", "C", "C", "C", "Si", "Si", "Si", "C", "C", "C", "Si", "Si", "Si", "C", "C", "C", "Si", "Si", "Si", "C", "C", "C", "Si", "Si", "Si", "C", "C", "C", "Si", "Si", "Si", "C", "C", "C", "Si", "Si", "Si", "C", "C", "C", "Si", "Si", "Si", "C", "C", "C", "Si", "Si", "Si", "H", "H", "H", "H", "H", "H", "Nb", "Nb", "Nb", "H", "H", "H", "H", "H", "H", "Nb", "Nb", "Nb", "H", "H", "H", "H", "H", "H", "Nb", "Nb", "Nb", "H", "H", "H", "H", "H", "H"], "cartesian_positions_angstrom": [[-3.08, 1.75, -16.948], [-4.618, -0.915, -16.949], [-1.542, -0.916, -16.918], [-3.085, -0.023, -16.183], [-1.541, 2.631, -16.184], [-4.612, -2.687, -16.182], [-3.078, 1.772, -14.987], [-4.615, -0.894, -14.987], [-1.54, -0.893, -14.944], [-4.579, -2.646, -14.162], [-3.111, 0.019, -14.162], [-1.537, 2.623, -14.163], [-1.538, 0.754, -12.244], [-2.96, -1.71, -12.244], [-0.119, 3.62, -12.244], [-3.072, 3.554, -10.378], [-0.004, 3.553, -10.378], [-1.538, 0.884, -10.377], [-4.615, -0.89, -9.76], [-3.077, 1.775, -9.76], [-1.538, 4.44, -9.731], [-4.617, -0.888, -7.882], [-3.078, 1.775, -7.882], [-1.539, -0.889, -7.864], [-4.614, -2.663, -7.233], [-1.54, 2.662, -7.233], [-3.08, -0.0, -7.233], [-3.078, -0.001, -5.347], [0.0, 0.002, -5.347], [-1.541, 2.663, -5.347], [-0.002, 1.777, -4.716], [-1.538, 4.44, -4.718], [-3.078, 1.775, -4.716], [0.0, 1.776, -2.831], [-1.538, 4.441, -2.831], [-3.077, 1.776, -2.831], [-1.538, 0.888, -2.204], [-3.077, -1.776, -2.204], [0.0, 3.553, -2.204], [-1.538, 0.888, -0.317], [-3.077, -1.776, -0.317], [0.0, 3.553, -0.317], [-3.077, 0.0, 0.314], [0.0, 0.0, 0.314], [-1.538, 2.664, 0.314], [-3.077, 0.0, 2.206], [0.0, 0.0, 2.206], [-1.538, 2.664, 2.206], [-1.538, 0.888, 2.831], [-3.077, -1.776, 2.831], [0.0, 3.553, 2.831], [-1.538, 0.888, 4.73], [-3.076, -1.776, 4.73], [0.0, 3.552, 4.73], [0.0, 1.776, 5.34], [-1.538, 4.441, 5.34], [-3.076, 1.776, 5.34], [-4.615, -0.886, 7.251], [-3.076, 1.778, 7.25], [-1.538, 4.443, 7.25], [-3.077, 0.002, 7.853], [-1.538, 2.667, 7.853], [-4.614, 2.666, 7.852], [-1.538, 2.666, 9.782], [-3.077, 0.002, 9.782], [-4.615, 2.666, 9.781], [-4.615, -0.887, 10.328], [-1.539, 4.443, 10.328], [-3.076, 1.778, 10.327], [-4.613, -0.893, 11.846], [-1.536, 4.436, 11.846], [-3.074, 1.771, 11.846], [-1.534, 0.934, 13.111], [-4.61, 0.934, 13.111], [-3.072, -1.73, 13.111], [-4.612, -0.84, 13.903], [-1.535, -0.84, 13.904], [-3.074, 1.825, 13.904], [-1.536, 2.723, 14.684], [-4.613, -2.606, 14.684], [-3.075, 0.059, 14.684], [-4.627, -0.666, 15.894], [-1.55, -0.666, 15.894], [-3.089, 1.999, 15.894], [-1.553, 2.897, 16.644], [-3.091, 0.233, 16.644], [-4.629, -2.432, 16.644], [-3.09, -1.538, 17.425], [-4.629, 1.126, 17.425], [-1.552, 1.126, 17.425], [-1.562, 2.969, 18.628], [-3.097, 0.304, 18.628], [-4.637, -2.363, 18.628], [-3.101, -1.468, 19.392], [-4.638, 1.194, 19.392], [-1.56, 1.196, 19.392], [-4.638, -0.578, 20.164], [-1.561, -0.578, 20.146], [-3.1, 2.087, 20.146], [-3.108, -1.415, 21.373], [-4.642, 1.24, 21.373], [-1.56, 1.249, 21.373]]}, "structure_relaxed_in_r2scan": {"lattice_angstrom": [[0.0, 5.329, 0.0], [-4.615, -2.664, 0.0], [1.527, 2.65, 39.256]], "species": ["Nb", "Nb", "Nb", "H", "H", "H", "H", "H", "H", "Nb", "Nb", "Nb", "Si", "Si", "Si", "C", "C", "C", "Si", "Si", "Si", "C", "C", "C", "Si", "Si", "Si", "C", "C", "C", "Si", "Si", "Si", "C", "C", "C", "Si", "Si", "Si", "C", "C", "C", "Si", "Si", "Si", "C", "C", "C", "Si", "Si", "Si", "C", "C", "C", "Si", "Si", "Si", "C", "C", "C", "Si", "Si", "Si", "C", "C", "C", "Si", "Si", "Si", "H", "H", "H", "H", "H", "H", "Nb", "Nb", "Nb", "H", "H", "H", "H", "H", "H", "Nb", "Nb", "Nb", "H", "H", "H", "H", "H", "H", "Nb", "Nb", "Nb", "H", "H", "H", "H", "H", "H"], "cartesian_positions_angstrom": [[-3.079, 1.778, -16.765], [-4.617, -0.886, -16.767], [-1.541, -0.886, -16.765], [-3.079, 0.002, -16.054], [-1.54, 2.667, -16.055], [-4.617, -2.662, -16.055], [-3.078, 1.78, -14.84], [-4.616, -0.885, -14.839], [-1.54, -0.884, -14.838], [-4.616, -2.66, -14.112], [-3.081, 0.005, -14.111], [-1.541, 2.667, -14.112], [-1.535, 0.885, -12.257], [-3.074, -1.769, -12.257], [-0.007, 3.554, -12.257], [-3.077, 3.551, -10.374], [-0.0, 3.55, -10.373], [-1.539, 0.892, -10.374], [-4.614, -0.889, -9.758], [-3.078, 1.776, -9.759], [-1.538, 4.442, -9.76], [-4.612, -0.885, -7.867], [-3.081, 1.777, -7.867], [-1.537, -0.893, -7.867], [-4.617, -2.662, -7.24], [-1.54, 2.66, -7.239], [-3.073, 0.0, -7.24], [-3.074, -0.0, -5.342], [-0.002, 0.001, -5.343], [-1.539, 2.662, -5.342], [0.002, 1.777, -4.723], [-1.538, 4.438, -4.722], [-3.079, 1.776, -4.723], [0.0, 1.776, -2.831], [-1.538, 4.441, -2.831], [-3.077, 1.776, -2.831], [-1.538, 0.888, -2.204], [-3.077, -1.776, -2.204], [0.0, 3.553, -2.204], [-1.538, 0.888, -0.317], [-3.077, -1.776, -0.317], [0.0, 3.553, -0.317], [-3.077, 0.0, 0.314], [0.0, 0.0, 0.314], [-1.538, 2.664, 0.314], [-3.077, 0.0, 2.206], [0.0, 0.0, 2.206], [-1.538, 2.664, 2.206], [-1.538, 0.888, 2.831], [-3.077, -1.776, 2.831], [0.0, 3.553, 2.831], [-1.538, 0.891, 4.722], [-3.076, -1.773, 4.721], [0.0, 3.555, 4.721], [0.001, 1.779, 5.345], [-1.538, 4.443, 5.345], [-3.077, 1.779, 5.345], [-4.618, -0.887, 7.237], [-3.073, 1.779, 7.237], [-1.539, 4.449, 7.237], [-3.08, 0.002, 7.866], [-1.538, 2.671, 7.866], [-4.612, 2.666, 7.866], [-1.539, 2.668, 9.765], [-3.077, 0.004, 9.765], [-4.616, 2.668, 9.765], [-4.616, -0.885, 10.373], [-1.539, 4.443, 10.374], [-3.078, 1.779, 10.374], [-4.614, -0.892, 11.872], [-1.537, 4.436, 11.872], [-3.076, 1.772, 11.872], [-1.531, 0.869, 13.464], [-4.608, 0.87, 13.464], [-3.069, -1.794, 13.464], [-4.608, -0.907, 14.34], [-1.531, -0.907, 14.341], [-3.07, 1.757, 14.34], [-1.53, 2.647, 15.033], [-4.607, -2.682, 15.033], [-3.069, -0.017, 15.033], [-4.617, -0.893, 16.226], [-1.54, -0.893, 16.226], [-3.078, 1.771, 16.226], [-1.538, 2.658, 16.996], [-3.076, -0.006, 16.996], [-4.615, -2.671, 16.995], [-3.076, -1.785, 17.736], [-4.615, 0.88, 17.736], [-1.538, 0.88, 17.736], [-1.55, 2.654, 18.943], [-3.089, -0.011, 18.944], [-4.627, -2.675, 18.943], [-3.089, -1.79, 19.702], [-4.626, 0.874, 19.702], [-1.55, 0.875, 19.702], [-4.624, -0.904, 20.491], [-1.548, -0.904, 20.49], [-3.086, 1.761, 20.49], [-3.093, -1.787, 21.696], [-4.632, 0.877, 21.696], [-1.555, 0.877, 21.696]]}}, {"contact_face": "(111)", "contact_strains_percent": [-4.3, -4.3], "area_angstrom2": 57.4, "formula": "C63H70Nb28Si63", "electron_barrier_eV": 1.11, "hole_barrier_eV": 1.8, "interface_energy_J_per_m2": 1.37, "rough_electron_barrier_at_the_opposite_face_eV": 1.8, "k_mesh": [4, 4, 1], "largest_force_eV_per_angstrom": 0.065, "relaxation_settled": true, "thickest_mixed_layer_angstrom": 0.0, "contact_atoms": 98, "contact_atoms_over_3.6_angstrom_from_the_semiconductors": 84, "structure_from_the_learned_potential": {"lattice_angstrom": [[-1.538, 7.993, 0.0], [-6.153, -5.329, 0.0], [-0.444, 3.279, 38.415]], "species": ["H", "H", "H", "H", "H", "H", "H", "Nb", "Nb", "Nb", "Nb", "Nb", "Nb", "Nb", "H", "H", "H", "H", "H", "H", "H", "H", "H", "H", "H", "H", "H", "H", "C", "C", "C", "C", "C", "C", "C", "Si", "Si", "Si", "Si", "Si", "Si", "Si", "C", "C", "C", "C", "C", "C", "C", "Si", "Si", "Si", "Si", "Si", "Si", "Si", "C", "C", "C", "C", "C", "C", "C", "Si", "Si", "Si", "Si", "Si", "Si", "Si", "C", "C", "C", "C", "C", "C", "C", "Si", "Si", "Si", "Si", "Si", "Si", "Si", "C", "C", "C", "C", "C", "C", "C", "Si", "Si", "Si", "Si", "Si", "Si", "Si", "C", "C", "C", "C", "C", "C", "C", "Si", "Si", "Si", "Si", "Si", "Si", "Si", "C", "C", "C", "C", "C", "C", "C", "Si", "Si", "Si", "Si", "Si", "Si", "Si", "C", "C", "C", "C", "C", "C", "C", "Si", "Si", "Si", "Si", "Si", "Si", "Si", "C", "C", "C", "C", "C", "C", "C", "Si", "Si", "Si", "Si", "Si", "Si", "Si", "H", "H", "H", "H", "H", "H", "H", "H", "H", "H", "H", "H", "H", "H", "Nb", "Nb", "Nb", "Nb", "Nb", "Nb", "Nb", "H", "H", "H", "H", "H", "H", "H", "H", "H", "H", "H", "H", "H", "H", "Nb", "Nb", "Nb", "Nb", "Nb", "Nb", "Nb", "H", "H", "H", "H", "H", "H", "H", "H", "H", "H", "H", "H", "H", "H", "Nb", "Nb", "Nb", "Nb", "Nb", "Nb", "Nb", "H", "H", "H", "H", "H", "H", "H"], "cartesian_positions_angstrom": [[-2.918, 2.33, -15.396], [-5.335, 4.234, -15.396], [-2.485, 5.373, -15.393], [-5.779, 1.188, -15.395], [-3.358, -0.709, -15.391], [-0.498, 0.426, -15.392], [-6.214, -1.856, -15.39], [-4.649, 2.582, -14.622], [-1.793, 3.724, -14.617], [-5.088, -0.46, -14.616], [-5.524, -3.507, -14.615], [-4.213, 5.633, -14.612], [-2.226, 0.684, -14.61], [-1.355, 6.764, -14.611], [-3.56, 3.975, -13.659], [-3.993, 0.933, -13.656], [-6.41, 2.832, -13.66], [-1.133, 2.077, -13.647], [-4.439, -2.11, -13.646], [-6.851, -0.217, -13.647], [-1.578, -0.972, -13.642], [-1.536, 6.211, -11.453], [-4.615, 0.886, -11.45], [-1.536, 0.887, -11.452], [-6.151, 3.549, -11.45], [-3.076, -1.781, -11.451], [-6.153, -1.779, -11.45], [-3.073, 3.548, -11.449], [-1.539, 6.214, -10.352], [-4.617, 0.886, -10.35], [-6.153, 3.551, -10.35], [-6.155, -1.779, -10.351], [-1.539, 0.885, -10.351], [-3.078, -1.778, -10.351], [-3.077, 3.551, -10.35], [-1.539, -0.891, -9.765], [-6.154, 1.774, -9.762], [-6.154, -3.555, -9.763], [-4.617, -0.89, -9.764], [-1.539, 4.438, -9.761], [-4.615, 4.439, -9.762], [-3.078, 1.774, -9.764], [-1.54, -0.89, -7.873], [-6.154, 1.774, -7.872], [-6.155, -3.555, -7.872], [-4.616, 4.439, -7.872], [-4.616, -0.889, -7.873], [-3.078, 1.774, -7.874], [-1.54, 4.439, -7.871], [-4.616, 2.663, -7.24], [-7.693, 2.662, -7.24], [-4.617, -2.666, -7.241], [-3.078, -0.002, -7.24], [-1.54, 2.662, -7.24], [-6.155, -0.002, -7.239], [-3.078, 5.328, -7.24], [-4.616, -2.666, -5.346], [-6.155, -0.001, -5.343], [-3.078, -0.002, -5.345], [-4.616, 2.664, -5.344], [-0.001, -0.0, -5.344], [-1.54, 2.664, -5.344], [-3.078, 5.329, -5.344], [-6.154, -3.553, -4.721], [-1.54, 4.44, -4.721], [-4.616, -0.889, -4.721], [-6.154, 1.776, -4.721], [-1.539, -0.888, -4.721], [-3.078, 1.775, -4.721], [-4.616, 4.44, -4.721], [-6.153, -3.553, -2.831], [-1.538, 4.441, -2.831], [-4.615, -0.888, -2.831], [-6.153, 1.776, -2.831], [-1.538, -0.888, -2.831], [-3.077, 1.776, -2.831], [-4.615, 4.441, -2.831], [-1.538, 0.888, -2.204], [-3.077, 3.553, -2.204], [-6.153, -1.776, -2.204], [-1.538, 6.217, -2.204], [-3.077, -1.776, -2.204], [-4.615, 0.888, -2.204], [-6.153, 3.553, -2.204], [-1.538, 0.888, -0.317], [-3.077, 3.553, -0.317], [-6.153, -1.776, -0.317], [-1.538, 6.217, -0.317], [-3.077, -1.776, -0.317], [-4.615, 0.888, -0.317], [-6.153, 3.553, -0.317], [-4.615, -2.664, 0.314], [-6.153, 0.0, 0.314], [-3.077, 0.0, 0.314], [-4.615, 2.664, 0.314], [0.0, 0.0, 0.314], [-1.538, 2.664, 0.314], [-3.077, 5.329, 0.314], [-4.615, -2.664, 2.206], [-6.153, 0.0, 2.206], [-3.077, 0.0, 2.206], [-4.615, 2.664, 2.206], [0.0, 0.0, 2.206], [-1.538, 2.664, 2.206], [-3.077, 5.329, 2.206], [-1.538, 0.888, 2.831], [-3.077, 3.553, 2.831], [-6.153, -1.776, 2.831], [-1.538, 6.217, 2.831], [-3.077, -1.776, 2.831], [-4.615, 0.888, 2.831], [-6.153, 3.553, 2.831], [-1.539, 0.889, 4.721], [-3.078, 3.553, 4.721], [-6.155, -1.776, 4.721], [-1.539, 6.219, 4.721], [-3.078, -1.776, 4.721], [-4.616, 0.889, 4.721], [-6.154, 3.554, 4.721], [-6.154, -3.552, 5.347], [-1.54, 4.442, 5.347], [-4.616, -0.888, 5.347], [-6.154, 1.777, 5.348], [-1.54, -0.887, 5.347], [-3.078, 1.777, 5.347], [-4.616, 4.442, 5.347], [-1.54, -0.887, 7.238], [-6.155, 1.778, 7.238], [-3.078, 1.778, 7.237], [-4.617, -0.888, 7.238], [-1.54, 4.442, 7.237], [-4.616, 4.442, 7.237], [-6.155, -3.551, 7.237], [-4.616, 2.666, 7.865], [-3.079, 0.002, 7.865], [-7.694, 2.666, 7.866], [-4.616, -2.664, 7.866], [-3.078, 5.33, 7.865], [-6.155, 0.001, 7.866], [-1.54, 2.666, 7.866], [-4.617, 2.667, 9.762], [-1.54, 7.996, 9.764], [-3.078, 0.002, 9.763], [-6.154, 0.003, 9.764], [-4.617, -2.663, 9.764], [-1.541, 2.668, 9.764], [-3.078, 5.332, 9.764], [-6.154, 1.78, 10.365], [-3.079, 1.779, 10.364], [-4.616, 4.443, 10.365], [-6.156, -3.55, 10.365], [-4.615, -0.887, 10.365], [-1.539, -0.885, 10.365], [-1.539, 4.445, 10.366], [-6.153, 1.786, 11.857], [-3.083, 1.78, 11.856], [-4.615, 4.442, 11.858], [-6.163, -3.547, 11.857], [-4.612, -0.894, 11.857], [-1.534, 4.452, 11.858], [-1.541, -0.884, 11.858], [-1.358, 6.854, 14.496], [-5.53, -3.424, 14.497], [-4.658, 2.667, 14.503], [-2.239, 0.77, 14.499], [-1.803, 3.804, 14.496], [-5.098, -0.369, 14.496], [-2.681, -2.281, 14.496], [-1.582, -0.884, 15.444], [-3.56, 4.064, 15.447], [-6.86, -0.124, 15.447], [-4.438, -2.023, 15.445], [-6.418, 2.92, 15.45], [-1.138, 2.16, 15.448], [-3.998, 1.021, 15.449], [-5.295, 4.317, 16.235], [-5.734, 1.268, 16.238], [-2.872, 2.412, 16.237], [-2.437, 5.455, 16.237], [-3.318, -0.63, 16.237], [-0.457, 0.51, 16.24], [-6.171, -1.774, 16.238], [-6.105, 2.89, 17.415], [-3.248, 4.03, 17.412], [-4.127, -2.06, 17.41], [-6.544, -0.156, 17.413], [-1.271, -0.917, 17.41], [-3.687, 0.987, 17.413], [-0.831, 2.128, 17.415], [-4.981, 4.284, 18.241], [-2.124, 5.426, 18.241], [-3.002, -0.665, 18.239], [-5.421, 1.238, 18.243], [-0.147, 0.477, 18.243], [-2.564, 2.381, 18.244], [-5.86, -1.807, 18.243], [-7.168, 1.489, 19.034], [-4.311, 2.632, 19.034], [-5.19, -3.459, 19.032], [-1.453, 3.773, 19.033], [-3.871, 5.676, 19.031], [-4.749, -0.414, 19.031], [-1.894, 0.728, 19.033], [-4.819, 4.262, 20.222], [-1.961, 5.404, 20.224], [-2.839, -0.686, 20.222], [-5.258, 1.218, 20.224], [0.016, 0.455, 20.224], [-2.401, 2.36, 20.224], [-5.697, -1.828, 20.223], [-3.708, 5.658, 21.006], [-7.005, 1.471, 21.01], [-1.731, 0.71, 21.008], [-4.148, 2.614, 21.01], [-5.028, -3.477, 21.006], [-1.29, 3.755, 21.008], [-4.587, -0.432, 21.006], [-5.878, 2.863, 21.842], [-3.019, 4.004, 21.843], [-3.901, -2.086, 21.838], [-6.316, -0.182, 21.842], [-1.044, -0.944, 21.841], [-3.459, 0.958, 21.842], [-0.602, 2.101, 21.843]]}, "structure_relaxed_in_r2scan": {"lattice_angstrom": [[-1.538, 7.993, 0.0], [-6.153, -5.329, 0.0], [-1.004, 3.312, 38.498]], "species": ["H", "H", "H", "H", "H", "H", "H", "Nb", "Nb", "Nb", "Nb", "Nb", "Nb", "Nb", "H", "H", "H", "H", "H", "H", "H", "H", "H", "H", "H", "H", "H", "H", "C", "C", "C", "C", "C", "C", "C", "Si", "Si", "Si", "Si", "Si", "Si", "Si", "C", "C", "C", "C", "C", "C", "C", "Si", "Si", "Si", "Si", "Si", "Si", "Si", "C", "C", "C", "C", "C", "C", "C", "Si", "Si", "Si", "Si", "Si", "Si", "Si", "C", "C", "C", "C", "C", "C", "C", "Si", "Si", "Si", "Si", "Si", "Si", "Si", "C", "C", "C", "C", "C", "C", "C", "Si", "Si", "Si", "Si", "Si", "Si", "Si", "C", "C", "C", "C", "C", "C", "C", "Si", "Si", "Si", "Si", "Si", "Si", "Si", "C", "C", "C", "C", "C", "C", "C", "Si", "Si", "Si", "Si", "Si", "Si", "Si", "C", "C", "C", "C", "C", "C", "C", "Si", "Si", "Si", "Si", "Si", "Si", "Si", "C", "C", "C", "C", "C", "C", "C", "Si", "Si", "Si", "Si", "Si", "Si", "Si", "H", "H", "H", "H", "H", "H", "H", "H", "H", "H", "H", "H", "H", "H", "Nb", "Nb", "Nb", "Nb", "Nb", "Nb", "Nb", "H", "H", "H", "H", "H", "H", "H", "H", "H", "H", "H", "H", "H", "H", "Nb", "Nb", "Nb", "Nb", "Nb", "Nb", "Nb", "H", "H", "H", "H", "H", "H", "H", "H", "H", "H", "H", "H", "H", "H", "Nb", "Nb", "Nb", "Nb", "Nb", "Nb", "Nb", "H", "H", "H", "H", "H", "H", "H"], "cartesian_positions_angstrom": [[-2.928, 2.331, -15.614], [-5.344, 4.235, -15.612], [-2.49, 5.374, -15.612], [-5.786, 1.188, -15.613], [-3.366, -0.711, -15.611], [-0.508, 0.426, -15.611], [-6.224, -1.856, -15.611], [-4.69, 2.583, -14.9], [-1.833, 3.725, -14.897], [-5.129, -0.461, -14.898], [-5.567, -3.506, -14.898], [-4.251, 5.632, -14.896], [-2.269, 0.683, -14.896], [-1.394, 6.767, -14.896], [-3.592, 3.978, -13.962], [-4.027, 0.933, -13.962], [-6.447, 2.833, -13.96], [-1.169, 2.075, -13.954], [-4.469, -2.112, -13.954], [-6.886, -0.213, -13.954], [-1.611, -0.97, -13.952], [-1.539, 6.214, -11.445], [-4.616, 0.889, -11.441], [-1.536, 0.889, -11.443], [-6.152, 3.553, -11.442], [-3.079, -1.772, -11.444], [-6.155, -1.776, -11.445], [-3.079, 3.552, -11.443], [-1.538, 6.217, -10.344], [-4.616, 0.889, -10.341], [-6.153, 3.553, -10.342], [-6.154, -1.776, -10.344], [-1.539, 0.888, -10.342], [-3.076, -1.775, -10.343], [-3.077, 3.553, -10.342], [-1.538, -0.888, -9.758], [-6.154, 1.777, -9.759], [-6.153, -3.552, -9.758], [-4.616, -0.888, -9.758], [-1.539, 4.441, -9.758], [-4.615, 4.442, -9.759], [-3.077, 1.777, -9.759], [-1.537, -0.886, -7.867], [-6.151, 1.776, -7.868], [-6.152, -3.553, -7.868], [-4.615, 4.442, -7.868], [-4.615, -0.887, -7.868], [-3.076, 1.777, -7.869], [-1.538, 4.441, -7.867], [-4.614, 2.665, -7.238], [-7.689, 2.664, -7.238], [-4.614, -2.663, -7.238], [-3.076, 0.001, -7.238], [-1.537, 2.664, -7.238], [-6.153, -0.0, -7.237], [-3.076, 5.33, -7.238], [-4.615, -2.664, -5.341], [-6.154, -0.001, -5.341], [-3.076, -0.0, -5.342], [-4.614, 2.665, -5.341], [0.001, -0.001, -5.342], [-1.537, 2.664, -5.341], [-3.076, 5.33, -5.342], [-6.153, -3.554, -4.721], [-1.539, 4.44, -4.721], [-4.614, -0.888, -4.721], [-6.153, 1.776, -4.721], [-1.538, -0.888, -4.721], [-3.076, 1.776, -4.721], [-4.615, 4.441, -4.721], [-6.153, -3.553, -2.831], [-1.538, 4.441, -2.831], [-4.615, -0.888, -2.831], [-6.153, 1.776, -2.831], [-1.538, -0.888, -2.831], [-3.077, 1.776, -2.831], [-4.615, 4.441, -2.831], [-1.538, 0.888, -2.204], [-3.077, 3.553, -2.204], [-6.153, -1.776, -2.204], [-1.538, 6.217, -2.204], [-3.077, -1.776, -2.204], [-4.615, 0.888, -2.204], [-6.153, 3.553, -2.204], [-1.538, 0.888, -0.317], [-3.077, 3.553, -0.317], [-6.153, -1.776, -0.317], [-1.538, 6.217, -0.317], [-3.077, -1.776, -0.317], [-4.615, 0.888, -0.317], [-6.153, 3.553, -0.317], [-4.615, -2.664, 0.314], [-6.153, 0.0, 0.314], [-3.077, 0.0, 0.314], [-4.615, 2.664, 0.314], [0.0, 0.0, 0.314], [-1.538, 2.664, 0.314], [-3.077, 5.329, 0.314], [-4.615, -2.664, 2.206], [-6.153, 0.0, 2.206], [-3.077, 0.0, 2.206], [-4.615, 2.664, 2.206], [0.0, 0.0, 2.206], [-1.538, 2.664, 2.206], [-3.077, 5.329, 2.206], [-1.538, 0.888, 2.831], [-3.077, 3.553, 2.831], [-6.153, -1.776, 2.831], [-1.538, 6.217, 2.831], [-3.077, -1.776, 2.831], [-4.615, 0.888, 2.831], [-6.153, 3.553, 2.831], [-1.538, 0.888, 4.723], [-3.076, 3.553, 4.723], [-6.152, -1.777, 4.722], [-1.537, 6.215, 4.722], [-3.076, -1.778, 4.722], [-4.614, 0.886, 4.723], [-6.153, 3.553, 4.723], [-6.152, -3.552, 5.348], [-1.537, 4.439, 5.348], [-4.614, -0.89, 5.348], [-6.152, 1.776, 5.346], [-1.537, -0.889, 5.345], [-3.076, 1.776, 5.347], [-4.614, 4.44, 5.349], [-1.538, -0.887, 7.237], [-6.153, 1.777, 7.238], [-3.076, 1.777, 7.238], [-4.614, -0.886, 7.24], [-1.538, 4.442, 7.24], [-4.614, 4.442, 7.241], [-6.152, -3.553, 7.24], [-4.614, 2.664, 7.865], [-3.075, 0.001, 7.867], [-7.691, 2.664, 7.867], [-4.614, -2.664, 7.867], [-3.076, 5.331, 7.867], [-6.153, 0.001, 7.868], [-1.537, 2.665, 7.866], [-4.614, 2.665, 9.763], [-1.538, 7.995, 9.766], [-3.077, -0.001, 9.766], [-6.151, -0.001, 9.767], [-4.614, -2.666, 9.766], [-1.538, 2.664, 9.765], [-3.076, 5.326, 9.766], [-6.152, 1.776, 10.373], [-3.077, 1.776, 10.374], [-4.615, 4.44, 10.378], [-6.154, -3.552, 10.376], [-4.614, -0.89, 10.376], [-1.538, -0.89, 10.373], [-1.537, 4.44, 10.376], [-6.149, 1.776, 11.867], [-3.078, 1.774, 11.868], [-4.616, 4.44, 11.872], [-6.156, -3.552, 11.87], [-4.615, -0.894, 11.87], [-1.538, 4.442, 11.869], [-1.535, -0.89, 11.868], [-1.067, 6.845, 14.549], [-5.237, -3.429, 14.552], [-4.364, 2.663, 14.546], [-1.944, 0.76, 14.547], [-1.506, 3.801, 14.554], [-4.803, -0.38, 14.556], [-2.387, -2.288, 14.547], [-1.287, -0.895, 15.48], [-3.265, 4.054, 15.484], [-6.561, -0.134, 15.486], [-4.142, -2.033, 15.486], [-6.12, 2.91, 15.484], [-0.843, 2.15, 15.484], [-3.701, 1.013, 15.484], [-5.025, 4.307, 16.195], [-5.462, 1.26, 16.196], [-2.603, 2.405, 16.196], [-2.168, 5.449, 16.196], [-3.044, -0.639, 16.196], [-0.189, 0.498, 16.195], [-5.902, -1.784, 16.198], [-6.121, 2.891, 17.395], [-3.264, 4.034, 17.395], [-4.143, -2.056, 17.396], [-6.56, -0.154, 17.397], [-1.286, -0.915, 17.392], [-3.703, 0.99, 17.396], [-0.846, 2.13, 17.395], [-5.02, 4.287, 18.188], [-2.164, 5.429, 18.188], [-3.042, -0.661, 18.188], [-5.46, 1.241, 18.189], [-0.186, 0.48, 18.187], [-2.603, 2.384, 18.188], [-5.899, -1.804, 18.19], [-7.218, 1.497, 18.932], [-4.361, 2.639, 18.931], [-5.24, -3.452, 18.93], [-1.504, 3.781, 18.932], [-3.922, 5.684, 18.93], [-4.8, -0.406, 18.931], [-1.943, 0.736, 18.931], [-5.029, 4.264, 20.153], [-2.171, 5.405, 20.154], [-3.051, -0.685, 20.153], [-5.468, 1.219, 20.154], [-0.194, 0.457, 20.153], [-2.611, 2.36, 20.154], [-5.908, -1.826, 20.154], [-3.931, 5.661, 20.896], [-7.227, 1.474, 20.898], [-1.953, 0.713, 20.898], [-4.37, 2.617, 20.897], [-5.25, -3.474, 20.896], [-1.513, 3.758, 20.898], [-4.81, -0.429, 20.896], [-6.128, 2.87, 21.687], [-3.271, 4.013, 21.689], [-4.15, -2.078, 21.686], [-6.568, -0.174, 21.688], [-1.294, -0.936, 21.688], [-3.711, 0.968, 21.689], [-0.854, 2.108, 21.689]]}}], "notes_on_the_results": {"notes": ["at electron barriers under 0.04 eV the Fermi level is inside r²SCAN's own conduction band, whose electrons may hold the barrier up", "the search could add or remove atoms at the chemical potentials given, as if from a reservoir, and the interface energy includes what that gained; had the two crystals been their only source, with pure elements left over, the same cells would give 1.71 J/m², or less if those elements reacted in turn"]}, "run_times": ["structure search with the learned potential PET-MAD, 2 runs (102 to 224 atoms): 644 to 1,354 s each on 16 vCPUs (AMD EPYC).", "r²SCAN relaxation in our DFT code, 2 runs (102 to 224 atoms): 193 to 535 s each on 16 vCPUs (AMD EPYC).", "r²SCAN single point in our DFT code (102 atoms): 174 s on 16 vCPUs (AMD EPYC).", "r²SCAN single point in our DFT code (224 atoms): 207 s on 16 vCPUs (AMD EPYC)."]}